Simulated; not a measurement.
{"title": "NH₃(g) → NH₂* + H*, at the two atoms of the upper terrace's last dimer (bare Si and bare Si) on Si(001)-2×1 with rebonded SB steps", "sort": "dissociative adsorption", "process": "epitaxy on Si from the vapour, or its doping, pretreatment or contamination", "equation": "NH₃(g) → NH₂* + H*", "surface": "Si(001)-2×1 with rebonded SB steps: a strip of the top layer, three dimers long, that repeats every eight surface spacings. The steps cross its dimer rows, and the lower terrace's first atoms are bonded to their edges. It is clean. The site is the two atoms of the upper terrace's last dimer (Si and Si), which are bare. In the equation, * marks a group on the surface.", "molecules": ["ammonia"], "series": [{"series": "dissociative adsorption, as the reaction changes (crystal: Si; face: (001)-2×1 with rebonded SB steps; cover of the other sites: none; at the two atoms of the upper terrace's last dimer (bare Si and bare Si))", "what_changes": "the reaction", "here": "NH₃(g) → NH₂* + H*"}, {"series": "dissociative adsorption, as the site changes (reaction: NH₃(g) → NH₂* + H*; crystal: Si; face: (001)-2×1 with rebonded SB steps; cover of the other sites: none)", "what_changes": "the site", "here": "at the two atoms of the upper terrace's last dimer (bare Si and bare Si)"}, {"series": "dissociative adsorption, as the cover of the other sites changes (reaction: NH₃(g) → NH₂* + H*; crystal: Si; face: (001)-2×1 with rebonded SB steps; at the two atoms of the upper terrace's last dimer (bare Si and bare Si))", "what_changes": "the cover of the other sites", "here": "none"}], "method": {"slab": "The slab has 7 atomic layers, and was built at the bulk's r²SCAN+rVV10 lattice constants. Its lowest two layers are held, as is the underside's ending of H. The top's reconstruction and cover were chosen, and weren't tested against others. For this record DFT relaxed all but the 128 held atoms of the slab's 268 (Si₂₀₄H₆₄), in a periodic cell of 15.37 by 30.75 Å at 90° (4.73 nm²) that is 25 Å high.", "dft": "Plane-wave PAW DFT in our DFT code, with a cutoff of 510 eV (around which the plane waves fade out), the single k-point (0.25, 0.25), Gaussian smearing of 0.02 eV and a dipole correction. Each gas is one molecule in a box, at the same cutoff. Structures were converged on r²SCAN+rVV10's own forces, to 0.03 eV/Å unless a doubt says otherwise, by our optimiser, in which a learned potential only chooses the next point. Each energy is then a single point with a search for lower electronic states, magnetic ones included. The values in HSE06-D3(BJ), rev-vdW-DF2 and RPBE are such single points on r²SCAN+rVV10's structures, and not those methods' own minima or saddles. RPBE has no dispersion term, so can put a state that dispersion binds, as it does a large adsorbed molecule, far too high. The values on a finer k-mesh are single points on the same structures. VASP 6.6.1 repeated r²SCAN+rVV10's single points, with its own PAW datasets and a cutoff of 600 eV.", "search": "Paths were searched with the potential PET-MAD (PET-MAD-S 1.6, learned from r²SCAN without spin), with D3(BJ) added. From 2 choices of reacting atoms it relaxed 205 poses with the bonds half made, tried to climb from 17 of them to saddles, and drove the bonds from 20 other starts, and found 36 paths, repeats included. Some of those tries were on this slab with its other bare atoms of group IV capped by H, since the potential can let them catch the fragments. A saddle from there was only a first guess on the bare slab. 2 of the lowest paths were then tried in DFT. The record gives one that runs downhill from the gas if there is one, and otherwise the lowest, preferring those without side reactions. Each saddle has a negative curvature in DFT, and was followed down on both sides. A lower path, or another reaction altogether, may exist. Any barrier between the gas and the path's start wasn't searched for in DFT.", "zero_point_terms": "They are harmonic, from the vibrations of 11 atoms at and around the reacting bonds, with all the others held. Each is for r²SCAN+rVV10's own states, and needn't suit a method whose value is between others. ", "warnings": "The optimiser's points go through the program's interface for dynamics, which can warn of a trajectory's energy whenever the search jumps to an unrelated structure. A real change of electronic state at a given structure shows against its single point, and is then listed as a doubt."}, "known_errors": ["This sort of step missed our check against measurements. Against 3 measured activation energies of hydrides' and HCl's sticking on Si(001) and Ge(001), with zero-point terms added and the lowest of our mechanisms for each, r²SCAN+rVV10 was off by 0.33 eV on average (98% of their mean size), and too low in each. On the same structures the error was 0.26 eV (77%) in HSE06-D3(BJ), 0.21 eV (62%) in rev-vdW-DF2, 0.19 eV (57%) in RPBE. An apparent activation energy of sticking is only a rough measure of the saddle's energy from the gas.", "In 94 random steps of this kind, a second search with two to four times the tries found a path more than 0.1 eV lower, or one with no barrier, in 6, where barriers averaged 1.0 eV. Six slower ones hadn't ended, and neither search can find a mechanism that wasn't among its routes.", "On our structures, mostly of non-metals, VASP's single points repeated 133 of r²SCAN+rVV10's barriers to 0.008 eV on average (1% of their mean size), and 159 reaction energies to 0.012 eV (1%). A finer k-mesh moved such values by under 0.01 eV on average (under 1%), and by 0.17 eV at most.", "Energies are electronic ones, extrapolated to no smearing, with no zero-point, thermal or entropy terms and no spin–orbit coupling. They hold for this slab and coverage, and the slab's size wasn't varied for this case."], "doubts": ["Some of these results are doubtful; see the notes after them."], "reacting_bonds": {"site_and_mechanism": "NH₂ goes to a surface Si atom and H to the other", "bonds_to_form": ["N269–Si4", "H270–Si3"], "bonds_to_break": ["N269–H270"]}, "outcome": "One saddle was found on the path.", "values": [{"quantity": "barrier", "definition": "The energy of the saddle less that of the adsorbed complex. The path itself starts 0.22 eV above the latter, and no barrier between those two was calculated.", "eV": {"r²SCAN+rVV10": 1.09, "HSE06-D3(BJ)": 1.16, "rev-vdW-DF2": 1.03, "RPBE": 1.03, "r²SCAN+rVV10 on a finer k-mesh": 1.09, "r²SCAN+rVV10 in VASP": 1.09}, "agreement": "The slab's 3 methods with dispersion span 0.13 eV, or 12% of r²SCAN+rVV10's value.", "zero_point_term_to_add_eV": {"r²SCAN+rVV10": -0.2}}, {"quantity": "saddle's energy from the gas", "definition": "The energy of the saddle less that of the reactants apart. It's negative where the saddle lies below the gas's level.", "eV": {"r²SCAN+rVV10": -0.51, "HSE06-D3(BJ)": -0.47, "rev-vdW-DF2": -0.4, "RPBE": -0.05, "r²SCAN+rVV10 on a finer k-mesh": -0.51, "r²SCAN+rVV10 in VASP": -0.52}, "agreement": "The slab's 3 methods with dispersion agree on the sign, and span 0.11 eV, or 22% of r²SCAN+rVV10's value. RPBE, without dispersion, has the same sign as r²SCAN+rVV10.", "zero_point_term_to_add_eV": {"r²SCAN+rVV10": -0.06}}, {"quantity": "reverse barrier", "definition": "The energy of the saddle less that of the path's end.", "eV": {"r²SCAN+rVV10": 1.71, "HSE06-D3(BJ)": 1.69, "rev-vdW-DF2": 1.58, "RPBE": 1.61, "r²SCAN+rVV10 on a finer k-mesh": 1.71, "r²SCAN+rVV10 in VASP": 1.72}, "agreement": "The slab's 3 methods with dispersion span 0.13 eV, or 8% of r²SCAN+rVV10's value.", "zero_point_term_to_add_eV": {"r²SCAN+rVV10": -0.05}}, {"quantity": "adsorption energy", "definition": "The energy of the adsorbed complex less that of the reactants apart. It's negative where the gas binds, before it reacts. Only places near the reacting sites were searched.", "eV": {"r²SCAN+rVV10": -1.6, "HSE06-D3(BJ)": -1.63, "rev-vdW-DF2": -1.42, "RPBE": -1.08, "r²SCAN+rVV10 on a finer k-mesh": -1.6, "r²SCAN+rVV10 in VASP": -1.61}, "agreement": "The slab's 3 methods with dispersion agree on the sign, and span 0.21 eV, or 13% of r²SCAN+rVV10's value. RPBE, without dispersion, has the same sign as r²SCAN+rVV10.", "zero_point_term_to_add_eV": {"r²SCAN+rVV10": 0.14}}, {"quantity": "reaction energy", "definition": "The energy of the path's end less that of the reactants apart. It's negative where the step releases energy. The product is the minimum in which this path ends, and may not be the lowest.", "eV": {"r²SCAN+rVV10": -2.22, "HSE06-D3(BJ)": -2.16, "rev-vdW-DF2": -1.98, "RPBE": -1.66, "r²SCAN+rVV10 on a finer k-mesh": -2.22, "r²SCAN+rVV10 in VASP": -2.24}, "agreement": "The slab's 3 methods with dispersion agree on the sign, and span 0.24 eV, or 11% of r²SCAN+rVV10's value. RPBE, without dispersion, has the same sign as r²SCAN+rVV10.", "zero_point_term_to_add_eV": {"r²SCAN+rVV10": -0.01}}], "rate_constants": {"about": "log₁₀ of rates in s⁻¹ over one saddle at one site, by harmonic transition-state theory. Each takes its method's energies, and r²SCAN+rVV10's quantum vibrations of the atoms that the zero-point terms cover, with those under 50 cm⁻¹ raised to that. The spread is that of the methods with dispersion. It isn't the whole error, since tunnelling, other paths, anharmonic motion and the other atoms' entropy are left out. None is given where a barrier is too low for the theory, or from a molecule that the method binds by under 3kT. They haven't been checked against measurements, and aren't rates of growth or etching.", "tables": [{"of": "From the gas over the saddle. It's for a free site and an ideal gas at 1 Torr, and holds while adsorbed molecules mostly desorb again. None is given where they would mostly fill the site.", "rates": [{"celsius": 600, "log10_per_second": {"r²SCAN+rVV10": null, "HSE06-D3(BJ)": null, "rev-vdW-DF2": 4.7, "RPBE": 2.7}}, {"celsius": 800, "log10_per_second": {"r²SCAN+rVV10": 4.8, "HSE06-D3(BJ)": 4.6, "rev-vdW-DF2": 4.3, "RPBE": 2.7}, "spread_in_decades": 0.5}, {"celsius": 1000, "log10_per_second": {"r²SCAN+rVV10": 4.5, "HSE06-D3(BJ)": 4.4, "rev-vdW-DF2": 4.1, "RPBE": 2.7}, "spread_in_decades": 0.4}]}, {"of": "From the adsorbed complex over the saddle. The molecule can desorb instead, so this doesn't rank gases by how readily they react. ", "rates": [{"celsius": 400, "log10_per_second": {"r²SCAN+rVV10": 5.7, "HSE06-D3(BJ)": 5.2, "rev-vdW-DF2": 6.2, "RPBE": 6.1}, "spread_in_decades": 1.0}, {"celsius": 600, "log10_per_second": {"r²SCAN+rVV10": 7.3, "HSE06-D3(BJ)": 6.9, "rev-vdW-DF2": 7.7, "RPBE": 7.6}, "spread_in_decades": 0.8}, {"celsius": 800, "log10_per_second": {"r²SCAN+rVV10": 8.3, "HSE06-D3(BJ)": 8.0, "rev-vdW-DF2": 8.6, "RPBE": 8.6}, "spread_in_decades": 0.6}, {"celsius": 1000, "log10_per_second": {"r²SCAN+rVV10": 9.0, "HSE06-D3(BJ)": 8.7, "rev-vdW-DF2": 9.3, "RPBE": 9.3}, "spread_in_decades": 0.6}]}, {"of": "Backwards from the path's end over the saddle.", "rates": [{"celsius": 400, "log10_per_second": {"r²SCAN+rVV10": 0.2, "HSE06-D3(BJ)": 0.3, "rev-vdW-DF2": 1.1, "RPBE": 0.9}, "spread_in_decades": 0.9}, {"celsius": 600, "log10_per_second": {"r²SCAN+rVV10": 3.0, "HSE06-D3(BJ)": 3.1, "rev-vdW-DF2": 3.8, "RPBE": 3.6}, "spread_in_decades": 0.8}, {"celsius": 800, "log10_per_second": {"r²SCAN+rVV10": 4.8, "HSE06-D3(BJ)": 4.9, "rev-vdW-DF2": 5.4, "RPBE": 5.3}, "spread_in_decades": 0.6}, {"celsius": 1000, "log10_per_second": {"r²SCAN+rVV10": 6.1, "HSE06-D3(BJ)": 6.1, "rev-vdW-DF2": 6.6, "RPBE": 6.5}, "spread_in_decades": 0.5}]}]}, "notes": ["HSE06-D3(BJ)'s values are less sure, since the program warned of the surface before the step, the saddle, the path's end and the adsorbed complex (dispersion reference change)."], "states": {"about": "All of these are r²SCAN+rVV10's, unless a key names another method. An atom's number is its place in the cell, and a bonded neighbour is any atom within about 1.3 times the sum of the covalent radii, which at a saddle can be a mere contact. Energies count from the surface before the step, with any arriving gas far away. An imaginary wavenumber is from DFT's curvature along a direction that the optimiser's model gave, so its size is a lower limit. Stiff vibrations are the harmonic ones above 1300 cm⁻¹, of the atoms around the reacting bonds alone. Bader's charges are left out where their basins were doubtful, and on a slab with covalent bonds between like atoms, where their signs can mislead. Löwdin's are on another scale, and are too positive by the electrons that their orbitals miss, as their mean shows. A slab's gap and edges are those of the whole thin slab at its k-points, surface states and underside included, so they aren't the material's own. Those points omit Γ, so they can overstate even the slab's gap, and serve only to compare states. Where a molecule has no bound empty level, its LUMO is a state of its box. The dipole is the whole cell's, and is positive where its positive end is on top.", "in_order": [{"state": "the surface before the step", "is": "a minimum", "bonded_neighbours_Å": {"Si3": "Si4 2.31, Si27 2.44, Si31 2.46", "Si4": "Si3 2.31, Si28 2.35, Si32 2.43, Si59 2.86"}, "loewdin_charges_e": {"Si3": -0.09, "Si4": 0.18, "mean of all atoms": 0.04}, "gap_eV": {"r²SCAN+rVV10": 0.39, "HSE06-D3(BJ)": 0.65}, "band_edges_from_the_vacuum_eV": {"r²SCAN+rVV10": {"highest_filled": -5.05, "lowest_empty": -4.66}, "HSE06-D3(BJ)": {"highest_filled": -5.15, "lowest_empty": -4.49}}, "dipole_e_Å": -0.39}, {"state": "the arriving gas", "is": "a molecule of NH₃", "lengths_Å": {"N269–H270": 1.01}, "stiff_vibrations_per_cm": [1670, 1671, 3473, 3592, 3595], "bonded_neighbours_Å": {"N269": "H270 1.01, H271 1.01, H272 1.01", "H270": "N269 1.01"}, "loewdin_charges_e": {"N269": -0.82, "H270": 0.33, "mean of all atoms": 0.04}, "homo_lumo_gap_eV": {"r²SCAN+rVV10": 6.23, "HSE06-D3(BJ)": 6.76}}, {"state": "the adsorbed complex", "is": "a minimum off the path, the lowest that was found with the gas whole, which may lie at another site", "energy_eV": -1.6, "lengths_Å": {"N269–H270": 1.02, "N269–Si23": 1.95, "H271–Si23": 2.48}, "stiff_vibrations_per_cm": [1321, 1620, 1639, 3349, 3472, 3522], "bonded_neighbours_Å": {"Si23": "N269 1.95, Si55 2.38, Si54 2.39, Si27 2.50", "N269": "H270 1.02, H272 1.02, H271 1.02, Si23 1.95", "H270": "N269 1.02", "H271": "N269 1.02"}, "loewdin_charges_e": {"Si23": 0.34, "N269": -0.62, "H270": 0.38, "H271": 0.37, "mean of all atoms": 0.04}, "gap_eV": {"r²SCAN+rVV10": 0.38, "HSE06-D3(BJ)": 0.65}, "dipole_e_Å": 0.17, "other_bonds_since_the_reactants": "Si23–N269 formed"}, {"state": "the path's start", "is": "a minimum", "energy_eV": -1.39, "lengths_Å": {"N269–Si4": 1.97, "H270–Si3": 3.39, "N269–H270": 1.02}}, {"state": "the saddle", "is": "a saddle", "energy_eV": -0.51, "lengths_Å": {"N269–Si4": 1.85, "H270–Si3": 1.81, "N269–H270": 1.42}, "angles_deg": {"H270–N269–Si4": 84, "N269–H270–Si3": 129}, "imaginary_wavenumber_per_cm": 1412, "stiff_vibrations_per_cm": [1548, 3465, 3567], "bonded_neighbours_Å": {"Si3": "H270 1.81, Si4 2.39, Si27 2.44, Si31 2.45", "Si4": "N269 1.85, Si3 2.39, Si28 2.40, Si32 2.43", "N269": "H272 1.02, H271 1.02, Si4 1.85", "H270": "Si3 1.81"}, "loewdin_charges_e": {"Si3": -0.14, "Si4": 0.42, "N269": -0.73, "H270": 0.17, "mean of all atoms": 0.04}, "gap_eV": {"r²SCAN+rVV10": 0.4, "HSE06-D3(BJ)": 0.68}, "dipole_e_Å": 0.09}, {"state": "the path's end", "is": "a minimum", "energy_eV": -2.22, "lengths_Å": {"N269–Si4": 1.72, "H270–Si3": 1.49, "N269–H270": 3.71}, "stiff_vibrations_per_cm": [1568, 2149, 3548, 3643], "bonded_neighbours_Å": {"Si3": "H270 1.49, Si27 2.42, Si4 2.45, Si31 2.46", "Si4": "N269 1.72, Si28 2.41, Si3 2.45, Si32 2.45", "N269": "H272 1.01, H271 1.01, Si4 1.72", "H270": "Si3 1.49"}, "loewdin_charges_e": {"Si3": 0.12, "Si4": 0.55, "N269": -0.85, "H270": -0.04, "mean of all atoms": 0.04}, "gap_eV": {"r²SCAN+rVV10": 0.39, "HSE06-D3(BJ)": 0.67}, "dipole_e_Å": -0.04}]}, "structures": {"about": "Positions in Å of the reacting groups and the atoms that hold them, with the vacuum along +z. The slab is periodic in its plane, so two bonded atoms may be printed a cell apart. The minima and saddles are r²SCAN+rVV10's.", "the path's start": "Si3 8.34 15.01 15.17; Si4 10.69 15.05 14.70; Si27 7.76 13.20 13.58; Si28 11.46 13.05 13.59; Si31 7.80 17.02 13.84; Si32 11.40 17.21 13.77; N269 11.48 15.16 16.49; H270 11.06 14.48 17.12; H271 11.30 16.09 16.88; H272 12.49 15.02 16.48", "the saddle": "Si3 8.37 15.02 14.99; Si4 10.75 15.00 14.75; Si27 7.73 13.16 13.55; Si28 11.46 13.01 13.60; Si31 7.78 17.10 13.84; Si32 11.44 17.12 13.80; N269 10.81 15.04 16.60; H270 9.39 15.01 16.49; H271 11.14 15.90 17.03; H272 11.21 14.25 17.08", "the path's end": "Si3 8.42 15.02 14.92; Si4 10.87 14.97 14.93; Si27 7.74 13.15 13.54; Si28 11.45 13.05 13.59; Si31 7.80 17.13 13.82; Si32 11.42 17.07 13.81; N269 11.62 14.98 16.48; H270 7.92 15.01 16.33; H271 11.56 15.79 17.09; H272 11.68 14.13 17.02"}, "notes_on_the_results": {"doubts": ["Each slab's structure was made without spin, and wasn't made again where a single point found a lower state, to keep the steps buckled. "]}, "run_times": ["relaxations with the learned potential PET-MAD and D3(BJ) (268 atoms): 100 s on 8 vCPUs (AMD EPYC).", "r²SCAN+rVV10 relaxation in our DFT code, with the learned potential PET-MAD choosing the steps, 6 runs (268 to 272 atoms): 208 to 624 s each on 16 vCPUs (AMD EPYC).", "a run of our DFT code that needed more memory, 11 runs (268 to 272 atoms): 148 to 800 s each on 16 vCPUs (AMD EPYC, Intel Xeon, Intel Xeon 6975P-C).", "r²SCAN+rVV10 single point in our DFT code, with a search for lower electronic states, 10 runs (268 to 272 atoms): 359 to 2,240 s each on 32 vCPUs (AMD EPYC, AMD EPYC 9755, Intel Xeon).", "search for the step's paths with the learned potential PET-MAD and D3(BJ), 2 runs (272 to 298 atoms): 1,445 to 3,127 s each on 16 vCPUs (AMD EPYC, Intel Xeon).", "r²SCAN+rVV10 relaxation of a molecule in our DFT code, with the learned potential PET-MAD choosing the steps (4 atoms): 12 s on 8 vCPUs (AMD EPYC).", "r²SCAN+rVV10 single point of a molecule in our DFT code, with a search for lower electronic states, 2 runs (4 atoms): 13 to 22 s each on 8 vCPUs (AMD EPYC, Intel Xeon).", "r²SCAN+rVV10 search for saddles and their ends in our DFT code, with the learned potential PET-MAD choosing the steps (272 atoms): 3,138 s on 16 vCPUs (Intel Xeon).", "rev-vdW-DF2 single point of a molecule in our DFT code, with a search for lower electronic states (4 atoms): 10 s on 8 vCPUs (AMD EPYC).", "RPBE single point of a molecule in our DFT code, with a search for lower electronic states (4 atoms): 6 s on 8 vCPUs (AMD EPYC).", "HSE06-D3(BJ) single point of a molecule in our DFT code, with a search for lower electronic states (4 atoms): 11 s on 8 vCPUs (AMD EPYC).", "rev-vdW-DF2 single point in our DFT code, with a search for lower electronic states (268 atoms): 178 s on 32 vCPUs (AMD EPYC).", "RPBE single point in our DFT code, with a search for lower electronic states (268 atoms): 358 s on 16 vCPUs (AMD EPYC).", "HSE06-D3(BJ) single point in our DFT code, with a search for lower electronic states (268 atoms): 55 s on one H200.", "a run of our DFT code that needed more memory, 2 runs (268 to 272 atoms): 314 to 600 s each on 60 vCPUs (AMD EPYC, Intel Xeon).", "rev-vdW-DF2 single points on 3 structures in our DFT code, with a search for lower electronic states (272 atoms): 1,068 s on 32 vCPUs (AMD EPYC 9755).", "RPBE single points on 3 structures in our DFT code, with a search for lower electronic states (272 atoms): 6,975 s on 16 vCPUs (Intel Xeon).", "HSE06-D3(BJ) single points on 3 structures in our DFT code, with a search for lower electronic states (272 atoms): 216 s on one H100.", "r²SCAN+rVV10 single points on 3 structures in our DFT code, with a search for lower electronic states (272 atoms): 10,514 s on 32 vCPUs (AMD EPYC).", "r²SCAN+rVV10 force constants by finite differences in our DFT code, 4 runs (268 to 272 atoms): 1,745 to 2,777 s each on 16 vCPUs (AMD EPYC).", "r²SCAN+rVV10 force constants by finite differences in our DFT code (4 atoms): 40 s on 8 vCPUs (AMD EPYC)."]}